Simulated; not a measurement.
{"formula": "SrNH", "space_group": "Pnma", "property": "spin–orbit splittings at the band edges", "method": {"name": "r²SCAN with spin–orbit coupling", "program": "dft", "known_error": "In our tests on 11 semiconductors with no atom heavier than tellurium, r²SCAN's split-off energies were typically 5% under the measured ones (in Carrier and Wei, arXiv:cond-mat/0403409), while its gaps are usually too narrow, and its spin splittings have had only one test against measurement (Sakano et al., arXiv:1205.3005)."}, "notes": ["The bands, and so the gap, were made self-consistent with spin–orbit coupling, with no atom moved.", "The crystal has an inversion, which with time reversal keeps every level twofold, so no band's spins are split.", "Coordinates of k are in the reciprocal axes of the conventional cell.", "The remaining notes are on the crystal's structure and ground state.", "The gap in r²SCAN is typically 20 to 30% too narrow, by our tests."], "caution": "The crystal's structure or ground state is in some doubt; see the notes after the results.", "structure": {"cell": {"a": 7.535, "b": 3.945, "c": 5.6}, "sites": [["Sr", "4c", 0.1472, 0.25, 0.1918], ["N", "4c", 0.1156, 0.25, 0.7371], ["H", "4c", 0.018, 0.25, 0.6084]], "relaxed_in": "r²SCAN", "starting_structure": "a calculated one from the Materials Project"}, "values": {"r²SCAN_gap_without_the_coupling_eV": 2.41, "r²SCAN_gap_with_the_coupling_eV": 2.41, "valence_top_at": "Γ", "conduction_bottom_at": "near k = (0, 0.48, 0)", "valence_spin_splitting_meV": 0, "valence_spin_splitting_coefficient_α_eV_Å": 0, "conduction_spin_splitting_meV": 0, "conduction_spin_splitting_coefficient_α_eV_Å": 0}, "ground_state": {"method": "r²SCAN", "program": "dft", "energy_above_hull_meV_per_atom": 0, "magnetic_order": "none"}, "notes_on_the_results": {"notes": ["Without the coupling, neither edge is a threefold level that lies clear of the other bands, so no split-off energy is given.", "The remaining notes are on the crystal's structure and ground state.", "Learned potentials relaxed some other structures of this formula and put them higher, and DFT didn't calculate them, so one may still be lower."]}, "run_times": {"this_property": ["r²SCAN+SOC single point with band energies (12 atoms, 48 k-points, with a search for the band edges over many further k-points): 9 s on 16 vCPUs (AMD EPYC)."]}}